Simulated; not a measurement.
{"formula": "Ti2PdIn", "space_group": "P4/mmm", "property": "a calculation that gave no result", "of": {"calculation": "magnetocrystalline anisotropy", "settings": {"functional": "r2SCAN", "self-consistent": false}}, "method": {"name": "magnetocrystalline anisotropy, for the crystal as relaxed in r²SCAN", "program": "dft"}, "notes": ["The remaining notes are on the crystal's structure and ground state.", "r²SCAN can give a metal moments that are too large, or that the real one lacks, and can choose the wrong order."], "caution": "The crystal's structure or ground state is in some doubt; see the notes after the results.", "structure": {"cell": {"a": 4.038, "c": 4.229}, "sites": [["Ti", "2e", 0, 0.5, 0.5], ["Pd", "1a", 0, 0, 0], ["In", "1c", 0.5, 0.5, 0]], "relaxed_in": "r²SCAN", "starting_structure": "a calculated one from the Alexandria database"}, "ground_state": {"method": "r²SCAN", "program": "dft", "energy_above_hull_meV_per_atom": 11, "magnetic_order": "antiferromagnetic", "kind_of_order_is_decided_in_this_method": false}, "notes_on_the_results": {"notes": ["The anisotropy is not settled, since the spins' response to spin–orbit coupling could not be solved.", "The remaining notes are on the crystal's structure and ground state.", "The magnetic order is undecided, since the lowest states are too close to rank with confidence."]}, "run_times": {"this_calculation": ["r²SCAN single point with force-theorem magnetic anisotropy, stopped by an error (8 atoms, 405 k-points, spin-polarised): 17 s on 16 vCPUs (AMD EPYC)."]}}